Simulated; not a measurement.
{"material": "amorphous HfAl₂O₅", "defect": "interstitial Al", "method": "These results are calculated by density functional theory, in the hybrid HSE06 unless a key names another functional. The film is modelled by 6 periodic cells, with no surface, which were chosen from 8 for a low energy and a wide gap. First the learned potential PET-MAD-S 1.6 quenched them from the melt at about 70 K/ps, with springs to keep hot anions from pairing. r²SCAN then aged each by keeping whichever of over 100 local disturbances lowered it, and r²SCAN+rVV10 relaxed it to zero stress. Plain r²SCAN then relaxed its atoms once more. Each site is a random hollow of a cell. The film only relaxes about the defect, and isn't melted or annealed with it. The search can move the defect by a bond or more, and to another place at each charge. Our plane-wave PAW DFT code relaxed each charge at fixed volume and spin, first in r²SCAN (500 eV) from distorted starts and from the neighbouring charges' structures, and then in HSE06 (450 eV) from the best of those, at the k-point (¼, ¼, ¼), with Γ too for the band edges. Spin–orbit coupling and zero-point motion are left out. Charged cells have Kumagai and Oba's correction, and vertical levels that of Gake et al., both in our own code, with the film's dielectric constants from perturbation theory in r²SCAN, at Γ in one to three of its cells.", "known_error": "In our tests, mostly on vacancies, H and main-group guests in oxides and nitrides, a site's thermodynamic level in HSE06 moved by 0.05 eV in VASP at the same structures (root mean square), by 0.2 in a cell four times as large, and by 0.2 with 60% more starts, which moved a mean of six sites by 0.1. Most hardly moved, and a few by 1 eV or more. Those starts moved HSE06's vertical levels by 0.4 eV, and formation energies in both HSE06 and r²SCAN by 0.2, apart from two sites in Si₃N₄. Where we compared them, HSE06's gaps of such cells lay from about 1.5 eV under measured ones (SiO₂ and AlN) to about 1 over (Nb₂O₅), so whether a level near an edge is in a real film's gap isn't settled.", "check_against_measurements": "In HSE06, eleven vertical levels in amorphous oxides were 0.9 eV from measured absorption, photoemission and detrapping energies (root mean square), which misses our bar of 0.6, though an absorption also has the attraction that these leave out. The error in a change was 1.2 eV, against 2.1 for predicting none. HSE06's thermodynamic levels in two silicate glasses failed against redox potentials in melts: under 80% of pairs were in order, and changes were worse than predicting none. A melt compensates each charge and these cells don't, and the errors follow the defect's charge, by about 1 eV for each unit.", "definitions": "A level is the Fermi level at which two relaxed charges are equal in energy, whatever barrier lies between them. A vertical level keeps the atoms of its first charge, and has no attraction between electron and hole. Each method's edges are its own highest filled and lowest empty levels of the same cell with nothing added. They can be tail states, and they and the film's own traps can lie on the miscoordinated atoms that a fast quench leaves. U is the level at which a charge gains an electron less that at which it loses one. It is given only at sites where every carrier is on or beside the defect, so its mean needn't be the difference of the mean levels. A carrier counts as spread if under about half of it lies in a sphere of 15 atoms' volume. So small a cell can't hold a shallow, hydrogen-like state. A state with no unpaired electron is spin-restricted. Each method has its own state of each charge, which is the lowest that it found, except that one with a spread carrier has to be 0.7 eV lower to count, and one with a carrier trapped elsewhere 0.5 eV. Charges that weren't tried can be lower, as the film itself can trap further carriers. A bond is any contact within 0.45 Å of the covalent radii's sum that no third atom bridges at over 80°. Formation energies have the Fermi level at the method's own valence edge, and exchange atoms with fcc Al. They leave out what the glass itself gained, where undoing the defect shows a gain. An atom's spin or share is that in its Voronoi cell.", "charges_tried": ["+3", "+2", "+1"], "site": "5 of 6", "place_angstrom": [5.64, 5.17, 5.51], "the_host_cells_atoms_by_number_of_bonds_in_r2scan": {"Al": {"4": 15, "5": 12, "6": 1}, "Hf": {"5": 1, "6": 10, "7": 3}, "O": {"2": 6, "3": 56, "4": 8}}, "structure_before_relaxing_made_from_the_r2scan_host": {"lattice_angstrom": [[10.618, 0.159, -0.004], [0.159, 11.308, 0.23], [-0.005, 0.229, 10.898]], "positions_angstrom": {"Al1": [0.99, 9.96, 5.15], "Al2": [2.52, 11.26, 3.13], "Al3": [4.6, 9.72, 4.42], "Al4": [9.24, 10.96, 9.61], "Al5": [4.25, 2.27, 3.97], "Al6": [3.45, 5.4, 7.94], "Al7": [0.37, 10.29, 1.71], "Al8": [7.95, 9.86, 1.03], "Al9": [1.33, 5.86, 6.26], "Al10": [2.02, 4.98, 10.68], "Al11": [8.77, 0.58, 6.3], "Al12": [4.76, 6.37, 10.6], "Al13": [8.96, 1.45, 0.62], "Al14": [5.3, 5.09, 2.77], "Al15": [1.32, 0.73, 10.4], "Al16": [6.18, 1.04, 2.01], "Al17": [0.28, 8.64, 10.12], "Al18": [4.34, 3.21, 1.13], "Al19": [1.11, 1.17, 5.49], "Al20": [1.08, 3.37, 8.15], "Al21": [9.32, 8.65, 3.55], "Al22": [3.36, 9.65, 9.55], "Al23": [10.14, 5.83, 8.77], "Al24": [3.46, 7.29, 4.1], "Al25": [6.49, 0.38, 4.96], "Al26": [2.28, 7.64, 0.85], "Al27": [2.99, 8.5, 6.92], "Al28": [2.62, 1.19, 8.22], "Hf29": [7.99, 7.47, 10.2], "Hf30": [9.93, 8.75, 7.07], "Hf31": [6.82, 5.94, 7.63], "Hf32": [9.13, 1.92, 3.62], "Hf33": [6.51, 9.34, 7.4], "Hf34": [1.32, 2.82, 2.35], "Hf35": [6.52, 7.05, 4.59], "Hf36": [5.72, 0.67, 9.84], "Hf37": [5.57, 2.73, 7.17], "Hf38": [8.48, 2.88, 8.6], "Hf39": [5.12, 9.12, 1.51], "Hf40": [1.18, 5.87, 3.1], "Hf41": [9.1, 4.32, 5.71], "Hf42": [8.8, 5.41, 2.33], "O43": [9.84, 7.03, 2.91], "O44": [-0.4, 8.75, 5.03], "O45": [10.76, 5.18, 5.09], "O46": [4.16, 9.29, 8.01], "O47": [4.97, 4.94, 0.99], "O48": [6.89, 5.74, 3.03], "O49": [3.45, 5.52, 9.72], "O50": [10.42, 11.64, 10.9], "O51": [6.49, 10.65, 1.79], "O52": [8.18, 5.79, 0.59], "O53": [8.33, 10.14, 6.82], "O54": [2.52, 7.51, 2.63], "O55": [5.89, 7.5, 6.52], "O56": [1.64, 2.17, 9.41], "O57": [6.76, 1.24, 6.45], "O58": [10.59, 6.75, 7.27], "O59": [5.05, 4.78, 7.62], "O60": [10.23, 1.65, 1.87], "O61": [4.64, 5.96, 4.13], "O62": [2.31, 4.28, 3.22], "O63": [3.49, 8.68, 5.24], "O64": [6.07, 6.77, 9.51], "O65": [2.81, 6.82, 7.22], "O66": [4.97, 3.37, 2.82], "O67": [10.62, 11.42, 5.97], "O68": [7.7, 8.43, 4.06], "O69": [5.77, 10.23, 5.6], "O70": [8.99, 0.97, 8.14], "O71": [7.84, 5.96, 5.76], "O72": [7.95, 7.96, 8.06], "O73": [8.13, 0.37, 4.42], "O74": [9.1, 2.97, 10.39], "O75": [4.14, 7.57, 0.55], "O76": [10.39, 9.83, 8.73], "O77": [0.83, 8.78, 0.91], "O78": [2.26, -0.05, 4.84], "O79": [2.14, 8.4, 9.92], "O80": [8.38, 5.52, 8.87], "O81": [8.55, 3.84, 3.77], "O82": [9.14, 2.3, 5.74], "O83": [1.06, 10.2, 3.36], "O84": [5.16, 8.28, 3.45], "O85": [6.88, 8.38, 0.8], "O86": [0.81, 4.68, 9.48], "O87": [9.29, 9.92, 2.24], "O88": [1.63, 1.9, 6.98], "O89": [1.64, 6.0, 0.91], "O90": [4.33, 1.43, 8.38], "O91": [7.76, 1.75, 1.97], "O92": [5.18, 1.71, 0.68], "O93": [10.57, 4.48, 2.12], "O94": [4.48, 10.43, 10.74], "O95": [1.75, 0.12, 1.15], "O96": [4.0, 10.35, 2.89], "O97": [7.82, 0.41, 10.65], "O98": [10.08, 7.26, 9.83], "O99": [0.55, 2.11, 4.11], "O100": [2.31, 11.07, 9.36], "O101": [10.04, 3.94, 7.63], "O102": [2.12, 4.47, 7.22], "O103": [8.93, 9.39, 10.57], "O104": [7.35, 3.9, 7.08], "O105": [2.63, 3.32, 0.68], "O106": [5.53, 1.03, 3.66], "O107": [4.38, 2.61, 5.63], "O108": [2.01, 6.57, 4.81], "O109": [2.95, 1.66, 2.95], "O110": [6.58, 10.49, 9.0], "O111": [6.56, 2.34, 9.05], "O112": [1.36, 9.09, 6.71], "Al113": [5.64, 5.17, 5.51]}}, "gap_in_hse06_ev": 5.74, "gap_in_r2scan_ev": 4.64, "levels": [{"charges": "+3/+2", "above_valence_edge_in_hse06_ev": 4.5, "below_conduction_edge_in_hse06_ev": 1.24, "above_valence_edge_in_r2scan_ev": 3.63, "notes_on_hse06": ["Here a carrier lies mainly on the film's atoms beyond the defect's first neighbours at charge +2, in a trap that the film has anyway or that the defect made, or the defect has moved."]}, {"charges": "+2/+1", "above_valence_edge_in_hse06_ev": 4.49, "below_conduction_edge_in_hse06_ev": 1.25, "above_valence_edge_in_r2scan_ev": 3.8, "notes_on_hse06": ["Here a carrier lies mainly on the film's atoms beyond the defect's first neighbours at charge +2, in a trap that the film has anyway or that the defect made, or the defect has moved."]}, {"charges": "+3/+1", "above_valence_edge_in_hse06_ev": 4.49, "below_conduction_edge_in_hse06_ev": 1.25, "above_valence_edge_in_r2scan_ev": 3.72}], "vertical_levels": [{"from_charge": "+1", "to_charge": "+2", "above_valence_edge_in_hse06_ev": 1.91, "below_conduction_edge_in_hse06_ev": 3.83}], "states_in_hse06": [{"charge": "+3", "unpaired_electrons": 0, "lowest_of_the_charges_tried_at_fermi_levels": "below 4.49 eV", "formation_energy_in_r2scan_ev": -9.6, "correction_included_in_hse06_ev": 1.61, "bonds_of_the_added_Al": "O at 1.80, O at 1.82, O at 1.87, O at 1.90, O at 2.14 Å", "Al_atoms_that_moved_over_1.2_angstrom_and_may_have_moved_the_defect": 1, "unpaired_electrons_tried_in_either_method": [0], "starts": {"HSE06": 1, "r²SCAN": 9}, "largest_force_ev_per_angstrom": 0.016, "relaxed_positions_of_atoms_that_moved_over_0.15_angstrom": {"Al2": [2.6, 11.2, 2.88], "Al3": [4.1, 10.13, 4.83], "Al9": [1.24, 6.02, 6.35], "O45": [10.73, 5.37, 5.09], "O54": [2.37, 7.47, 2.76], "O57": [6.49, 1.38, 6.27], "O59": [4.99, 4.87, 7.51], "O61": [4.54, 5.64, 4.25], "O62": [2.3, 4.16, 3.54], "O65": [2.63, 6.84, 7.4], "O78": [2.48, -0.17, 4.99], "O84": [5.08, 7.84, 3.26], "O86": [0.98, 4.75, 9.3], "O96": [4.01, 10.2, 3.05], "O102": [2.25, 4.48, 6.94], "O107": [4.17, 3.06, 5.41], "O108": [2.31, 6.23, 4.94], "Al113": [3.22, 4.57, 5.03]}}, {"charge": "+2", "unpaired_electrons": 1, "carriers": "some trapped elsewhere in the film", "formation_energy_in_r2scan_ev": -5.97, "correction_included_in_hse06_ev": 0.8, "bonds_of_the_added_Al": "O at 1.80, O at 1.83, O at 1.89, O at 1.95, O at 1.96 Å", "Al_atoms_that_moved_over_1.2_angstrom_and_may_have_moved_the_defect": 1, "atoms_with_most_spin": [{"atom": "Al6", "spin": 0.22, "from_the_added_atom_angstrom": 3.1, "bonds": "O at 1.76, O at 1.77, O at 1.79, O at 1.95 Å"}, {"atom": "Hf37", "spin": 0.13, "from_the_added_atom_angstrom": 3.6, "bonds": "O at 1.94, O at 2.09, O at 2.16, O at 2.18, O at 2.18, O at 2.30 Å"}, {"atom": "Al20", "spin": 0.1, "from_the_added_atom_angstrom": 3.7, "bonds": "O at 1.82, O at 1.87, O at 1.89, O at 1.91, O at 1.95 Å"}], "other_minima": [{"uncorrected_energy_over_this_in_hse06_ev": 0.6, "unpaired_electrons": 1, "carriers": "on or beside the defect"}, {"uncorrected_energy_over_this_in_hse06_ev": 0.71, "unpaired_electrons": 1, "carriers": "on or beside the defect"}], "unpaired_electrons_tried_in_either_method": [1], "starts": {"HSE06": 3, "r²SCAN": 17}, "largest_force_ev_per_angstrom": 0.028, "relaxed_positions_of_atoms_that_moved_over_0.15_angstrom": {"Al2": [2.59, 11.2, 2.89], "Al3": [4.11, 10.13, 4.83], "Al6": [3.37, 5.28, 8.0], "Al9": [1.21, 6.05, 6.29], "Al19": [1.24, 1.1, 5.48], "Al20": [1.21, 3.39, 7.99], "Hf37": [5.46, 2.85, 7.25], "O45": [10.66, 5.41, 5.02], "O54": [2.38, 7.5, 2.7], "O57": [6.4, 1.47, 6.27], "O59": [5.02, 4.96, 7.44], "O61": [4.49, 5.66, 4.23], "O62": [2.28, 4.19, 3.5], "O63": [3.56, 8.55, 5.3], "O65": [2.64, 6.75, 7.38], "O69": [5.65, 10.3, 5.67], "O78": [2.47, -0.18, 4.96], "O84": [5.08, 7.84, 3.23], "O86": [1.04, 4.79, 9.24], "O90": [4.39, 1.28, 8.33], "O95": [1.76, 0.03, 1.03], "O96": [4.01, 10.2, 3.05], "O102": [2.15, 4.5, 6.7], "O107": [4.13, 3.08, 5.38], "O108": [2.25, 6.31, 4.86], "Al113": [3.15, 4.58, 5.03]}}, {"charge": "+1", "unpaired_electrons": 0, "carriers": "on or beside the defect", "lowest_of_the_charges_tried_at_fermi_levels": "above 4.49 eV", "formation_energy_in_r2scan_ev": -2.17, "correction_included_in_hse06_ev": 0.31, "bonds_of_the_added_Al": "O at 1.80, O at 1.86, O at 1.93, Al at 2.55 Å", "Al_atoms_that_moved_over_1.2_angstrom_and_may_have_moved_the_defect": 1, "unpaired_electrons_tried_in_either_method": [0, 2], "starts": {"HSE06": 2, "r²SCAN": 30}, "largest_force_ev_per_angstrom": 0.041, "relaxed_positions_of_atoms_that_moved_over_0.15_angstrom": {"Al2": [2.59, 11.28, 2.92], "Al3": [4.17, 10.23, 4.78], "Al14": [5.42, 5.03, 2.69], "Al24": [3.56, 7.37, 4.01], "Al25": [6.24, 0.69, 5.17], "Hf37": [5.66, 2.69, 7.35], "O45": [10.75, 5.33, 5.08], "O51": [6.46, 10.71, 1.62], "O54": [2.37, 7.55, 2.73], "O57": [6.99, 1.23, 6.73], "O61": [4.54, 5.76, 4.05], "O67": [10.64, 11.47, 5.79], "O69": [5.63, 10.41, 5.76], "O70": [9.18, 0.9, 8.13], "O73": [7.93, 0.55, 4.52], "O78": [2.46, -0.1, 4.88], "O84": [5.12, 8.0, 3.3], "O96": [3.99, 10.24, 2.99], "O106": [5.42, 0.93, 3.59], "O107": [4.88, 1.89, 5.69], "O108": [2.3, 6.23, 4.85], "Al113": [3.24, 4.56, 4.64]}}]}